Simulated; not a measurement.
{"formula": "CuMoO4", "space_group": "P-1", "property": "magnetic ground state among collinear orders", "method": {"name": "r²SCAN+U (U = 3 eV on Cu and 2.7 eV on Mo)", "program": "dft", "known_error": "It can choose the wrong order, or give one to a crystal that really has none, and on three antiferromagnets of divalent Cu in our tests, r²SCAN with a U made the strongest coupling 1.3 to 1.9 times the measured one. Its competing phases and elements may have used one too. Put on one zero, their energies agreed within 0.13 meV per atom in nine of ten, but about one magnetic run in fifty ended in another state."}, "notes": ["The moments are spins alone, and a site's is that within a sphere whose radius is about 0.4 of its atom's shortest bond.", "A label such as O1 counts that element's sites, in the structure's order.", "A crystal with this formula and space group has been made, but this one began from another, predicted structure, and needn't have the same arrangement of atoms.", "In our tests on ten oxides and oxychlorides of divalent Cu, the gap in r²SCAN with a U missed measured ones by 0.4 eV on average, and was from 1.0 too narrow to 0.4 too wide."], "caution": "Some of these results are doubtful; see the notes after them.", "values": {"magnetic_order": "antiferromagnetic", "kind_of_order_is_decided_in_this_method": true, "net_moment_μB_per_formula_unit": 0.0, "site_moments_μB": {"Cu": [0.7, -0.7], "O1": [0.06, -0.06], "O2": [0.07, -0.07], "O4": [0.04, -0.04]}, "list_of_orders": [{"order": "the ground state's order (spins opposed in none of the Cu–Cu pairs at 2.84 Å, none at 3.23 Å, none at 4.97 Å and all at 5.31 Å)", "energy_meV_per_magnetic_atom": -8.0}, {"order": "spins opposed in all of the Cu–Cu pairs at 2.84 Å, none at 3.23 Å, none at 4.97 Å and all at 5.31 Å", "energy_meV_per_magnetic_atom": -6.6}, {"order": "spins opposed in all of the Cu–Cu pairs at 2.84 Å, none at 3.23 Å, all at 4.97 Å and 2/3 at 5.31 Å", "energy_meV_per_magnetic_atom": -6.2}, {"order": "spins opposed in none of the Cu–Cu pairs at 2.84 Å, all at 3.23 Å, all at 4.97 Å and 1/3 at 5.31 Å", "energy_meV_per_magnetic_atom": -6.1}, {"order": "parallel spins", "energy_meV_per_magnetic_atom": 0}]}, "structure": {"cell": {"a": 5.154, "b": 5.308, "c": 5.804, "alpha": 113.42, "beta": 92.65, "gamma": 95.43}, "sites": [["Cu", "2i", 0.2398, 0.0426, 0.1491], ["Mo", "2i", 0.2425, 0.4445, 0.7951], ["O", "2i", 0.0734, 0.7341, 0.2161], ["O", "2i", 0.1557, 0.7675, 0.7982], ["O", "2i", 0.3459, 0.2618, 0.5016], ["O", "2i", 0.4044, 0.3032, 0.0252]], "relaxed_in": "r²SCAN+U (U = 3 eV on Cu and 2.7 eV on Mo)", "starting_structure": "a calculated one from the Open Quantum Materials Database"}, "ground_state": {"method": "r²SCAN+U", "program": "dft", "energy_above_hull_meV_per_atom": 32}, "notes_on_the_results": {"notes": ["By their coarse meshes of k-points, the list's energies can be several meV off.", "The crystal lies 32 meV per atom above another structure of this formula, a measured one (COD 1535336) in space group P-1 too but with its atoms arranged differently.", "Spins are parallel out to 5.15 Å, and opposed in all of the Cu–Cu pairs at 5.31 Å and in all at 5.59 Å. The spins form alternating (010) layers, 4.8 Å apart.", "This is the lowest state found from 17 collinear starts. The list's distances and energies, per Cu, are from rougher runs with fewer k-points, on the structure relaxed from parallel spins. With the full k-points, and relaxed only where that promised a gain, this state lies 8.0 meV per Cu below parallel spins. Relaxing this order promised next to no gain, so its structure is the one to which the parallel start relaxed. The list leaves out further states, from −6.0 up.", "The electrons with a U may settle in several states, and this is the lowest that a search found in this cell."]}}